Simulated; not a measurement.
{"material": "amorphous AlYO₃ on GaN", "family": "amorphous insulators on GaN and silicon carbide", "design": {"channel": "GaN", "host": "Y", "guest": "Al", "share": 0.5, "nitrogen": 0}, "what": "one periodic stack of amorphous AlYO₃ and GaN(0001), with two interfaces", "formula": "Al23Ga120Y23H18N120O78", "method": "Quenched from the melt with the learned potential PET-MAD, and partly relaxed in r²SCAN with the channel's inner planes held. The barriers use this stack's line-up, HSE06 edges for the channel, and dielectric-dependent PBE0 edges for the vibrating glass. The channel is two mirrored halves, whose backs are capped with hydrogen and face each other across a gap.", "check_against_measurements": {"summary": "Barriers for holes were compared with 18 photoemission values from three groups, mostly of simple oxides on GaN. A change of insulator within one group's values was 0.63 eV off, against 1.03 eV for predicting no change, but among the metal oxides alone it was hardly better than predicting no change. Barriers for electrons failed the same check (1.6 eV off, no better than no change), and oxynitrides, the interface's own dipole and the other properties are unchecked.", "properties": {"barrier for holes": {"bar": "missed, with an error in a change of 0.63 eV, where 0.5 was allowed and predicting no change gives 1.03", "least_change_taken_as_resolved": "0.65 eV"}}, "failed": {"barrier for electrons": "an error in a change of 1.63 eV, against a bar of 0.50 and 1.60 for predicting no change"}}, "known_limit": "Against 12 measured cases on GaN and SiC, ten of this method's conduction edges were within about 0.8 eV, as often high as low. MgO's was about 3 eV too low, and that of an oxide of Al and Ti 1.5 eV too high. So a change in the barrier for electrons between insulators was no better than predicting none.", "caveats": ["By our own rule, a cell is partly crystallised if its cations' strongest Bragg peak is over half a perfect crystal's. Glassy ones have 0.15 to 0.4 of it, and some lie between.", "The hybrid's gaps of these glasses can miss those of real films by about 2 eV either way. Silica's is 9.9 eV against a measured 8.9 (Afanas'ev and Stesmans, 2000), and MgO's barriers on GaN are 2.3 eV for holes and 0.1 for electrons, against a measured 1.2 and 2.8 (Supardan and colleagues, 2019)."], "against_photoemission": "This very pair wasn't compared. In the check's Al₂O₃ on GaN, the insulator's conduction edge over the channel's valence edge is 0.13 eV above the median of 3 series of measurements (whose values span 0.8 eV), and the barrier for holes is within 0.1 eV of the median of 2 series of measurements (whose values span 0.8 eV). In the check's Al₀.₆₄Ti₀.₃₆O₁.₆₈ on GaN, the insulator's conduction edge over the channel's valence edge is 1.55 eV above one group's measured value, and the barrier for holes is 0.66 eV above one group's measured value. This design may miss by another amount.", "quench_ps": 13.8, "partly_crystallised": false, "strongest_bragg_peak_of_the_cations": 0.207, "barriers_ev": {"electrons": 1.494, "holes": 1.77}, "r2scan_gap_at_one_k_point_ev": 2.35, "largest_force_left_ev_angstrom": 0.081, "structure_from_learned_potential": {"lattice_angstrom": [[9.567, 5.524, 0.0], [-9.567, 5.524, 0.0], [0.0, 0.0, 46.5]], "sites_fractional": [["Ga", 0.0077, 0.5003, 0.6042], ["Ga", 0.1623, 0.8326, 0.6028], ["Ga", 0.9948, 0.9963, 0.6052], ["Ga", 0.1674, 0.3331, 0.6007], ["Ga", 0.3381, 0.6793, 0.6044], ["Ga", 0.3315, 0.1649, 0.6042], ["Ga", 0.5, 0.5103, 0.6018], ["Ga", 0.6678, 0.842, 0.6027], ["Ga", 0.5029, 0.0037, 0.6027], ["Ga", 0.6684, 0.333, 0.6027], ["Ga", 0.8347, 0.6659, 0.602], ["Ga", 0.8361, 0.1707, 0.6053], ["N", 0.1683, 0.6687, 0.5898], ["N", 0.333, 0.0001, 0.5901], ["N", 0.1652, 0.1628, 0.5898], ["N", 0.3319, 0.5078, 0.5894], ["N", 0.5014, 0.8377, 0.5886], ["N", 0.499, 0.3371, 0.5907], ["N", 0.6703, 0.6738, 0.5894], ["N", 0.8354, 0.0063, 0.5899], ["N", 0.6697, 0.1679, 0.5894], ["N", 0.8379, 0.499, 0.5901], ["N", 0.9986, 0.8344, 0.589], ["N", 0.9996, 0.3335, 0.5892], ["Ga", 0.167, 0.6666, 0.5478], ["Ga", 0.3333, 0.0, 0.5478], ["Ga", 0.1662, 0.1651, 0.5478], ["Ga", 0.3331, 0.5017, 0.5474], ["Ga", 0.4999, 0.8335, 0.5472], ["Ga", 0.4995, 0.3334, 0.548], ["Ga", 0.6675, 0.6681, 0.5474], ["Ga", 0.8343, 0.0015, 0.548], ["Ga", 0.6676, 0.1665, 0.5476], ["Ga", 0.8344, 0.4997, 0.5477], ["Ga", 0.0, 0.8341, 0.5474], ["Ga", 0.9989, 0.333, 0.5475], ["N", 0.0, 0.5, 0.5338], ["N", 0.1667, 0.8333, 0.5338], ["N", 0.0, 0.0, 0.5338], ["N", 0.1667, 0.3333, 0.5338], ["N", 0.3333, 0.6667, 0.5338], ["N", 0.3333, 0.1667, 0.5338], ["N", 0.5, 0.5, 0.5338], ["N", 0.6667, 0.8333, 0.5338], ["N", 0.5, 0.0, 0.5338], ["N", 0.6667, 0.3333, 0.5338], ["N", 0.8333, 0.6667, 0.5338], ["N", 0.8333, 0.1667, 0.5338], ["Ga", 0.0, 0.5, 0.4917], ["Ga", 0.1667, 0.8333, 0.4917], ["Ga", 0.0, 0.0, 0.4917], ["Ga", 0.1667, 0.3333, 0.4917], ["Ga", 0.3333, 0.6667, 0.4917], ["Ga", 0.3333, 0.1667, 0.4917], ["Ga", 0.5, 0.5, 0.4917], ["Ga", 0.6667, 0.8333, 0.4917], ["Ga", 0.5, 0.0, 0.4917], ["Ga", 0.6667, 0.3333, 0.4917], ["Ga", 0.8333, 0.6667, 0.4917], ["Ga", 0.8333, 0.1667, 0.4917], ["N", 0.1667, 0.6667, 0.4779], ["N", 0.3333, 1.0, 0.4779], ["N", 0.1667, 0.1667, 0.4779], ["N", 0.3333, 0.5, 0.4779], ["N", 0.5, 0.8333, 0.4779], ["N", 0.5, 0.3333, 0.4779], ["N", 0.6667, 0.6667, 0.4779], ["N", 0.8333, 1.0, 0.4779], ["N", 0.6667, 0.1667, 0.4779], ["N", 0.8333, 0.5, 0.4779], ["N", 0.0, 0.8333, 0.4779], ["N", 1.0, 0.3333, 0.4779], ["Ga", 0.1667, 0.6667, 0.4358], ["Ga", 0.3333, 1.0, 0.4358], ["Ga", 0.1667, 0.1667, 0.4358], ["Ga", 0.3333, 0.5, 0.4358], ["Ga", 0.5, 0.8333, 0.4358], ["Ga", 0.5, 0.3333, 0.4358], ["Ga", 0.6667, 0.6667, 0.4358], ["Ga", 0.8333, 1.0, 0.4358], ["Ga", 0.6667, 0.1667, 0.4358], ["Ga", 0.8333, 0.5, 0.4358], ["Ga", 0.0, 0.8333, 0.4358], ["Ga", 1.0, 0.3333, 0.4358], ["N", 0.0, 0.5, 0.4221], ["N", 0.1667, 0.8333, 0.4221], ["N", 0.0, 0.0, 0.4221], ["N", 0.1667, 0.3333, 0.4221], ["N", 0.3333, 0.6667, 0.4221], ["N", 0.3333, 0.1667, 0.4221], ["N", 0.5, 0.5, 0.4221], ["N", 0.6667, 0.8333, 0.4221], ["N", 0.5, 0.0, 0.4221], ["N", 0.6667, 0.3333, 0.4221], ["N", 0.8333, 0.6667, 0.4221], ["N", 0.8333, 0.1667, 0.4221], ["Ga", 0.0, 0.5, 0.38], ["Ga", 0.1667, 0.8333, 0.38], ["Ga", 0.0, 0.0, 0.38], ["Ga", 0.1667, 0.3333, 0.38], ["Ga", 0.3333, 0.6667, 0.38], ["Ga", 0.3333, 0.1667, 0.38], ["Ga", 0.5, 0.5, 0.38], ["Ga", 0.6667, 0.8333, 0.38], ["Ga", 0.5, 0.0, 0.38], ["Ga", 0.6667, 0.3333, 0.38], ["Ga", 0.8333, 0.6667, 0.38], ["Ga", 0.8333, 0.1667, 0.38], ["N", 0.1667, 0.6667, 0.3662], ["N", 0.3333, 1.0, 0.3662], ["N", 0.1667, 0.1667, 0.3662], ["N", 0.3333, 0.5, 0.3662], ["N", 0.5, 0.8333, 0.3662], ["N", 0.5, 0.3333, 0.3662], ["N", 0.6667, 0.6667, 0.3662], ["N", 0.8333, 1.0, 0.3662], ["N", 0.6667, 0.1667, 0.3662], ["N", 0.8333, 0.5, 0.3662], ["N", 0.0, 0.8333, 0.3662], ["N", 1.0, 0.3333, 0.3662], ["H", 0.3333, 1.0, 0.3443], ["H", 0.1667, 0.1667, 0.3443], ["H", 0.3333, 0.5, 0.3443], ["H", 0.5, 0.8333, 0.3443], ["H", 0.6667, 0.6667, 0.3443], ["H", 0.6667, 0.1667, 0.3443], ["H", 0.8333, 0.5, 0.3443], ["H", 0.0, 0.8333, 0.3443], ["H", 1.0, 0.3333, 0.3443], ["Ga", 0.9983, 0.4963, 0.9987], ["Ga", 0.1652, 0.8304, 0.9985], ["Ga", 0.0024, 0.001, 0.0001], ["Ga", 0.1751, 0.332, 0.9987], ["Ga", 0.3296, 0.6615, 0.0012], ["Ga", 0.3381, 0.1637, 0.9998], ["Ga", 0.5023, 0.5007, 0.0003], ["Ga", 0.6736, 0.8377, 0.9985], ["Ga", 0.5093, 0.0082, 0.0013], ["Ga", 0.6715, 0.342, 0.0002], ["Ga", 0.8408, 0.6749, 0.0017], ["Ga", 0.8417, 0.1677, 0.0003], ["N", 0.164, 0.6647, 0.0133], ["N", 0.3349, 0.9968, 0.0131], ["N", 0.1718, 0.1657, 0.013], ["N", 0.3361, 0.4989, 0.0143], ["N", 0.5022, 0.8338, 0.0123], ["N", 0.501, 0.3326, 0.0141], ["N", 0.6679, 0.669, 0.0133], ["N", 0.836, 1.0, 0.0145], ["N", 0.6765, 0.1754, 0.0138], ["N", 0.8387, 0.506, 0.0142], ["N", 0.0067, 0.8388, 0.0148], ["N", 0.0088, 0.334, 0.0133], ["Ga", 0.1655, 0.6665, 0.0554], ["Ga", 0.3328, 0.9991, 0.0555], ["Ga", 0.1673, 0.1668, 0.0554], ["Ga", 0.3334, 0.4993, 0.056], ["Ga", 0.5007, 0.8332, 0.0552], ["Ga", 0.5001, 0.3331, 0.0559], ["Ga", 0.6666, 0.6672, 0.0556], ["Ga", 0.8335, 0.9998, 0.0559], ["Ga", 0.6687, 0.1684, 0.0558], ["Ga", 0.8345, 0.5008, 0.0559], ["Ga", 0.0014, 0.8345, 0.0561], ["Ga", 0.0017, 0.3338, 0.0553], ["N", 0.0, 0.5, 0.0696], ["N", 0.1667, 0.8333, 0.0696], ["N", 0.0, 0.0, 0.0696], ["N", 0.1667, 0.3333, 0.0696], ["N", 0.3333, 0.6667, 0.0696], ["N", 0.3333, 0.1667, 0.0696], ["N", 0.5, 0.5, 0.0696], ["N", 0.6667, 0.8333, 0.0696], ["N", 0.5, 0.0, 0.0696], ["N", 0.6667, 0.3333, 0.0696], ["N", 0.8333, 0.6667, 0.0696], ["N", 0.8333, 0.1667, 0.0696], ["Ga", 0.0, 0.5, 0.1117], ["Ga", 0.1667, 0.8333, 0.1117], ["Ga", 0.0, 0.0, 0.1117], ["Ga", 0.1667, 0.3333, 0.1117], ["Ga", 0.3333, 0.6667, 0.1117], ["Ga", 0.3333, 0.1667, 0.1117], ["Ga", 0.5, 0.5, 0.1117], ["Ga", 0.6667, 0.8333, 0.1117], ["Ga", 0.5, 0.0, 0.1117], ["Ga", 0.6667, 0.3333, 0.1117], ["Ga", 0.8333, 0.6667, 0.1117], ["Ga", 0.8333, 0.1667, 0.1117], ["N", 0.1667, 0.6667, 0.1255], ["N", 0.3333, 1.0, 0.1255], ["N", 0.1667, 0.1667, 0.1255], ["N", 0.3333, 0.5, 0.1255], ["N", 0.5, 0.8333, 0.1255], ["N", 0.5, 0.3333, 0.1255], ["N", 0.6667, 0.6667, 0.1255], ["N", 0.8333, 1.0, 0.1255], ["N", 0.6667, 0.1667, 0.1255], ["N", 0.8333, 0.5, 0.1255], ["N", 0.0, 0.8333, 0.1255], ["N", 1.0, 0.3333, 0.1255], ["Ga", 0.1667, 0.6667, 0.1676], ["Ga", 0.3333, 1.0, 0.1676], ["Ga", 0.1667, 0.1667, 0.1676], ["Ga", 0.3333, 0.5, 0.1676], ["Ga", 0.5, 0.8333, 0.1676], ["Ga", 0.5, 0.3333, 0.1676], ["Ga", 0.6667, 0.6667, 0.1676], ["Ga", 0.8333, 1.0, 0.1676], ["Ga", 0.6667, 0.1667, 0.1676], ["Ga", 0.8333, 0.5, 0.1676], ["Ga", 0.0, 0.8333, 0.1676], ["Ga", 1.0, 0.3333, 0.1676], ["N", 0.0, 0.5, 0.1813], ["N", 0.1667, 0.8333, 0.1813], ["N", 0.0, 0.0, 0.1813], ["N", 0.1667, 0.3333, 0.1813], ["N", 0.3333, 0.6667, 0.1813], ["N", 0.3333, 0.1667, 0.1813], ["N", 0.5, 0.5, 0.1813], ["N", 0.6667, 0.8333, 0.1813], ["N", 0.5, 0.0, 0.1813], ["N", 0.6667, 0.3333, 0.1813], ["N", 0.8333, 0.6667, 0.1813], ["N", 0.8333, 0.1667, 0.1813], ["Ga", 0.0, 0.5, 0.2234], ["Ga", 0.1667, 0.8333, 0.2234], ["Ga", 0.0, 0.0, 0.2234], ["Ga", 0.1667, 0.3333, 0.2234], ["Ga", 0.3333, 0.6667, 0.2234], ["Ga", 0.3333, 0.1667, 0.2234], ["Ga", 0.5, 0.5, 0.2234], ["Ga", 0.6667, 0.8333, 0.2234], ["Ga", 0.5, 0.0, 0.2234], ["Ga", 0.6667, 0.3333, 0.2234], ["Ga", 0.8333, 0.6667, 0.2234], ["Ga", 0.8333, 0.1667, 0.2234], ["N", 0.1667, 0.6667, 0.2372], ["N", 0.3333, 1.0, 0.2372], ["N", 0.1667, 0.1667, 0.2372], ["N", 0.3333, 0.5, 0.2372], ["N", 0.5, 0.8333, 0.2372], ["N", 0.5, 0.3333, 0.2372], ["N", 0.6667, 0.6667, 0.2372], ["N", 0.8333, 1.0, 0.2372], ["N", 0.6667, 0.1667, 0.2372], ["N", 0.8333, 0.5, 0.2372], ["N", 0.0, 0.8333, 0.2372], ["N", 1.0, 0.3333, 0.2372], ["H", 0.3333, 1.0, 0.2591], ["H", 0.1667, 0.1667, 0.2591], ["H", 0.3333, 0.5, 0.2591], ["H", 0.5, 0.8333, 0.2591], ["H", 0.6667, 0.6667, 0.2591], ["H", 0.6667, 0.1667, 0.2591], ["H", 0.8333, 0.5, 0.2591], ["H", 0.0, 0.8333, 0.2591], ["H", 1.0, 0.3333, 0.2591], ["Al", 0.914, 0.2777, 0.7608], ["Y", 0.6961, 0.8223, 0.7989], ["O", 0.5128, 0.3045, 0.8588], ["O", 0.8653, 0.3916, 0.6889], ["Al", 0.0524, 0.0238, 0.8955], ["Al", 0.4633, 0.6574, 0.7223], ["O", 0.4053, 0.3013, 0.7443], ["O", 0.9833, 0.9918, 0.9604], ["O", 0.6644, 0.8648, 0.6422], ["O", 0.3634, 0.7166, 0.6451], ["Y", 0.4744, 0.8214, 0.941], ["O", 0.5466, 0.7332, 0.6896], ["O", 0.8481, 0.714, 0.9629], ["O", 0.6406, 0.1627, 0.8311], ["O", 0.0106, 0.1993, 0.7513], ["O", 0.4188, 0.3398, 0.909], ["Y", 0.3128, 0.9509, 0.6693], ["O", 0.3381, 0.9421, 0.8167], ["O", 0.3116, 0.6441, 0.9618], ["Y", 0.7895, 0.7066, 0.7373], ["O", 0.2311, 0.048, 0.7026], ["O", 0.3084, 0.2398, 0.8127], ["O", 0.8445, 0.2012, 0.6457], ["O", 0.7317, 0.4654, 0.7412], ["Al", 0.6407, 0.3265, 0.8343], ["Y", 0.3062, 0.5124, 0.6654], ["O", 0.8322, 0.6518, 0.6415], ["Y", 0.5152, 0.3726, 0.6623], ["Y", 0.3326, 0.6731, 0.87], ["Y", 0.2148, 0.3454, 0.7296], ["Al", 0.8308, 0.2593, 0.83], ["O", 0.8279, 0.4112, 0.8435], ["O", 0.9582, 0.3706, 0.9016], ["Al", 0.9463, 0.2162, 0.8892], ["O", 0.9091, 0.1768, 0.8508], ["Al", 0.9911, 0.8489, 0.9414], ["O", 0.7692, 0.6829, 0.7834], ["Al", 0.0895, 0.8781, 0.7213], ["O", 0.6883, 0.3786, 0.9613], ["O", 0.5134, 0.8718, 0.8495], ["O", 0.0921, 0.9921, 0.7509], ["O", 0.1458, 0.8131, 0.6423], ["O", 0.5121, 0.7439, 0.9017], ["Y", 0.293, 0.2862, 0.8618], ["Y", 0.6653, 0.1749, 0.6728], ["O", 0.8804, 0.915, 0.9112], ["O", 0.0911, 0.2023, 0.8992], ["O", 0.8545, 0.1565, 0.9607], ["O", 0.435, 0.7532, 0.7495], ["Al", 0.5151, 0.9834, 0.8222], ["O", 0.9753, 0.7081, 0.9142], ["O", 0.0561, 0.7843, 0.8055], ["O", 0.9751, 0.9806, 0.6444], ["O", 0.3887, 0.0309, 0.7497], ["O", 0.1647, 0.328, 0.6398], ["Al", 0.9762, 0.3425, 0.6657], ["Al", 0.8211, 0.3861, 0.7259], ["O", 0.5194, 0.9616, 0.6938], ["Al", 0.5218, 0.8482, 0.6635], ["O", 0.1441, 0.9625, 0.9147], ["O", 0.731, 0.4488, 0.9007], ["O", 0.5002, 0.4843, 0.9604], ["Al", 0.3805, 0.1484, 0.726], ["Al", 0.426, 0.0751, 0.9385], ["Y", 0.4575, 0.4248, 0.7883], ["O", 0.9328, 0.8169, 0.6989], ["O", 0.7931, 0.8919, 0.8416], ["Al", 0.1945, 0.7635, 0.8172], ["O", 0.5479, 0.5731, 0.7385], ["Y", 0.1394, 0.1533, 0.6677], ["O", 0.2821, 0.5615, 0.7115], ["Al", 0.9538, 0.0428, 0.836], ["Al", 0.9616, 0.03, 0.7621], ["O", 0.6499, 0.3095, 0.6418], ["Al", 0.5559, 0.3156, 0.895], ["Y", 0.9642, 0.5591, 0.8817], ["O", 0.508, 0.9992, 0.6427], ["O", 0.2883, 0.4686, 0.862], ["Y", 0.1446, 0.4721, 0.9355], ["O", 0.1677, 0.7818, 0.7013], ["O", 0.5291, 0.0352, 0.962], ["O", 0.7917, 0.0896, 0.9079], ["O", 0.5565, 0.1818, 0.9139], ["O", 0.3249, 0.1522, 0.6449], ["O", 0.1339, 0.8264, 0.9594], ["O", 0.5331, 0.2513, 0.7029], ["Al", 0.1702, 0.804, 0.9214], ["O", 0.0893, 0.0528, 0.8573], ["O", 0.3589, 0.1717, 0.9587], ["Y", 0.9863, 0.6463, 0.6693], ["O", 0.341, 0.3539, 0.6898], ["O", 0.0036, 0.7155, 0.7451], ["O", 0.2315, 0.679, 0.7886], ["O", 0.9829, 0.4498, 0.7454], ["O", 0.7887, 0.9055, 0.7529], ["O", 0.7564, 0.2097, 0.7384], ["Y", 0.8742, 0.575, 0.7898], ["Y", 0.1983, 0.0195, 0.796], ["O", 0.1485, 0.6695, 0.8492], ["O", 0.214, 0.3351, 0.9585], ["Y", 0.6836, 0.9029, 0.879], ["O", 0.985, 0.0328, 0.7998], ["O", 0.8934, 0.3021, 0.796], ["O", 0.6827, 0.8663, 0.9582], ["O", 0.6647, 0.543, 0.6928], ["O", 0.2871, 0.4705, 0.7677], ["O", 0.5952, 0.9581, 0.7914], ["Y", 0.7006, 0.5544, 0.9372], ["Al", 0.5683, 0.4279, 0.7231], ["O", 0.6447, 0.415, 0.8035], ["Y", 0.7526, 0.7582, 0.6671], ["Y", 0.1722, 0.6582, 0.7401], ["Al", 0.8427, 0.0058, 0.9422], ["O", 0.4905, 0.6383, 0.8036], ["O", 0.3533, 0.9123, 0.921], ["Y", 0.5617, 0.993, 0.7465], ["Y", 0.7728, 0.2723, 0.9355], ["Al", 0.3614, 0.327, 0.9452], ["O", 0.0682, 0.2971, 0.6903], ["Al", 0.3643, 0.6398, 0.7817], ["O", 0.4952, 0.5341, 0.641], ["O", 0.978, 0.4555, 0.9599], ["O", 0.0416, 0.5011, 0.645], ["O", 0.1822, 0.6517, 0.907]]}, "structure_after_r2scan": {"lattice_angstrom": [[9.567, 5.524, 0.0], [-9.567, 5.524, 0.0], [0.0, 0.0, 46.5]], "sites_fractional": [["Ga", 0.0044, 0.4978, 0.6048], ["Ga", 0.1592, 0.8296, 0.6035], ["Ga", 0.9929, 0.9954, 0.6039], ["Ga", 0.17, 0.3312, 0.6009], ["Ga", 0.3344, 0.6761, 0.6039], ["Ga", 0.3252, 0.1598, 0.6042], ["Ga", 0.4986, 0.5111, 0.6021], ["Ga", 0.6648, 0.8414, 0.6033], ["Ga", 0.4987, 0.0011, 0.6031], ["Ga", 0.6653, 0.331, 0.6037], ["Ga", 0.8323, 0.6646, 0.6019], ["Ga", 0.8328, 0.1689, 0.6062], ["N", 0.1644, 0.6658, 0.59], ["N", 0.3296, 0.997, 0.5901], ["N", 0.1629, 0.1603, 0.5888], ["N", 0.3314, 0.5075, 0.589], ["N", 0.4986, 0.8365, 0.5888], ["N", 0.4955, 0.3352, 0.5915], ["N", 0.6687, 0.6741, 0.5894], ["N", 0.8313, 0.0051, 0.59], ["N", 0.6668, 0.1662, 0.59], ["N", 0.835, 0.4961, 0.5904], ["N", 0.9968, 0.832, 0.5889], ["N", 0.9998, 0.3313, 0.5905], ["Ga", 0.1664, 0.6663, 0.5479], ["Ga", 0.3328, 0.9995, 0.5479], ["Ga", 0.1661, 0.165, 0.5473], ["Ga", 0.3331, 0.5017, 0.5473], ["Ga", 0.4998, 0.8336, 0.5473], ["Ga", 0.499, 0.3332, 0.5484], ["Ga", 0.6674, 0.6684, 0.5475], ["Ga", 0.8333, 0.0013, 0.5481], ["Ga", 0.6673, 0.1662, 0.548], ["Ga", 0.834, 0.4992, 0.5479], ["Ga", 0.0, 0.8338, 0.5474], ["Ga", 0.999, 0.3327, 0.5481], ["N", 0.0, 0.5, 0.5338], ["N", 0.1667, 0.8333, 0.5338], ["N", 0.0, 0.0, 0.5338], ["N", 0.1667, 0.3333, 0.5338], ["N", 0.3333, 0.6667, 0.5338], ["N", 0.3333, 0.1667, 0.5338], ["N", 0.5, 0.5, 0.5338], ["N", 0.6667, 0.8333, 0.5338], ["N", 0.5, 0.0, 0.5338], ["N", 0.6667, 0.3333, 0.5338], ["N", 0.8333, 0.6667, 0.5338], ["N", 0.8333, 0.1667, 0.5338], ["Ga", 0.0, 0.5, 0.4917], ["Ga", 0.1667, 0.8333, 0.4917], ["Ga", 0.0, 0.0, 0.4917], ["Ga", 0.1667, 0.3333, 0.4917], ["Ga", 0.3333, 0.6667, 0.4917], ["Ga", 0.3333, 0.1667, 0.4917], ["Ga", 0.5, 0.5, 0.4917], ["Ga", 0.6667, 0.8333, 0.4917], ["Ga", 0.5, 0.0, 0.4917], ["Ga", 0.6667, 0.3333, 0.4917], ["Ga", 0.8333, 0.6667, 0.4917], ["Ga", 0.8333, 0.1667, 0.4917], ["N", 0.1667, 0.6667, 0.4779], ["N", 0.3333, 1.0, 0.4779], ["N", 0.1667, 0.1667, 0.4779], ["N", 0.3333, 0.5, 0.4779], ["N", 0.5, 0.8333, 0.4779], ["N", 0.5, 0.3333, 0.4779], ["N", 0.6667, 0.6667, 0.4779], ["N", 0.8333, 1.0, 0.4779], ["N", 0.6667, 0.1667, 0.4779], ["N", 0.8333, 0.5, 0.4779], ["N", 0.0, 0.8333, 0.4779], ["N", 1.0, 0.3333, 0.4779], ["Ga", 0.1667, 0.6667, 0.4358], ["Ga", 0.3333, 1.0, 0.4358], ["Ga", 0.1667, 0.1667, 0.4358], ["Ga", 0.3333, 0.5, 0.4358], ["Ga", 0.5, 0.8333, 0.4358], ["Ga", 0.5, 0.3333, 0.4358], ["Ga", 0.6667, 0.6667, 0.4358], ["Ga", 0.8333, 1.0, 0.4358], ["Ga", 0.6667, 0.1667, 0.4358], ["Ga", 0.8333, 0.5, 0.4358], ["Ga", 0.0, 0.8333, 0.4358], ["Ga", 1.0, 0.3333, 0.4358], ["N", 0.0, 0.5, 0.4221], ["N", 0.1667, 0.8333, 0.4221], ["N", 0.0, 0.0, 0.4221], ["N", 0.1667, 0.3333, 0.4221], ["N", 0.3333, 0.6667, 0.4221], ["N", 0.3333, 0.1667, 0.4221], ["N", 0.5, 0.5, 0.4221], ["N", 0.6667, 0.8333, 0.4221], ["N", 0.5, 0.0, 0.4221], ["N", 0.6667, 0.3333, 0.4221], ["N", 0.8333, 0.6667, 0.4221], ["N", 0.8333, 0.1667, 0.4221], ["Ga", 0.0, 0.5, 0.38], ["Ga", 0.1667, 0.8333, 0.38], ["Ga", 0.0, 0.0, 0.38], ["Ga", 0.1667, 0.3333, 0.38], ["Ga", 0.3333, 0.6667, 0.38], ["Ga", 0.3333, 0.1667, 0.38], ["Ga", 0.5, 0.5, 0.38], ["Ga", 0.6667, 0.8333, 0.38], ["Ga", 0.5, 0.0, 0.38], ["Ga", 0.6667, 0.3333, 0.38], ["Ga", 0.8333, 0.6667, 0.38], ["Ga", 0.8333, 0.1667, 0.38], ["N", 0.1667, 0.6667, 0.3662], ["N", 0.3333, 1.0, 0.3662], ["N", 0.1667, 0.1667, 0.3662], ["N", 0.3333, 0.5, 0.3662], ["N", 0.5, 0.8333, 0.3662], ["N", 0.5, 0.3333, 0.3662], ["N", 0.6667, 0.6667, 0.3662], ["N", 0.8333, 1.0, 0.3662], ["N", 0.6667, 0.1667, 0.3662], ["N", 0.8333, 0.5, 0.3662], ["N", 0.0, 0.8333, 0.3662], ["N", 1.0, 0.3333, 0.3662], ["H", 0.3333, 1.0, 0.3443], ["H", 0.1667, 0.1667, 0.3443], ["H", 0.3333, 0.5, 0.3443], ["H", 0.5, 0.8333, 0.3443], ["H", 0.6667, 0.6667, 0.3443], ["H", 0.6667, 0.1667, 0.3443], ["H", 0.8333, 0.5, 0.3443], ["H", 0.0, 0.8333, 0.3443], ["H", 1.0, 0.3333, 0.3443], ["Ga", 0.996, 0.4942, 0.9986], ["Ga", 0.1614, 0.828, 0.9984], ["Ga", 0.0001, 0.9991, 0.9998], ["Ga", 0.1735, 0.3306, 0.9987], ["Ga", 0.3269, 0.6593, 0.001], ["Ga", 0.3361, 0.1617, 0.9999], ["Ga", 0.5008, 0.4989, 0.0001], ["Ga", 0.671, 0.8356, 0.9988], ["Ga", 0.5075, 0.0065, 0.001], ["Ga", 0.6698, 0.3398, 0.0003], ["Ga", 0.8379, 0.6734, 0.0018], ["Ga", 0.8405, 0.1659, 0.0001], ["N", 0.1619, 0.6631, 0.0133], ["N", 0.3329, 0.9948, 0.0129], ["N", 0.1699, 0.164, 0.0129], ["N", 0.335, 0.4977, 0.0141], ["N", 0.4997, 0.8321, 0.0123], ["N", 0.4994, 0.3308, 0.014], ["N", 0.6653, 0.6671, 0.0136], ["N", 0.8343, 0.9982, 0.0145], ["N", 0.6752, 0.1735, 0.0137], ["N", 0.8368, 0.5046, 0.0141], ["N", 0.0042, 0.8374, 0.0148], ["N", 0.0075, 0.3324, 0.0133], ["Ga", 0.1652, 0.6662, 0.0553], ["Ga", 0.3325, 0.9988, 0.0554], ["Ga", 0.1669, 0.1665, 0.0553], ["Ga", 0.3333, 0.4992, 0.0558], ["Ga", 0.5002, 0.833, 0.0552], ["Ga", 0.4999, 0.333, 0.0558], ["Ga", 0.6661, 0.6669, 0.0556], ["Ga", 0.8334, 0.9996, 0.0559], ["Ga", 0.6685, 0.1683, 0.0557], ["Ga", 0.8344, 0.5007, 0.0558], ["Ga", 0.0011, 0.8344, 0.0561], ["Ga", 0.0015, 0.3335, 0.0553], ["N", 0.0, 0.5, 0.0696], ["N", 0.1667, 0.8333, 0.0696], ["N", 0.0, 0.0, 0.0696], ["N", 0.1667, 0.3333, 0.0696], ["N", 0.3333, 0.6667, 0.0696], ["N", 0.3333, 0.1667, 0.0696], ["N", 0.5, 0.5, 0.0696], ["N", 0.6667, 0.8333, 0.0696], ["N", 0.5, 0.0, 0.0696], ["N", 0.6667, 0.3333, 0.0696], ["N", 0.8333, 0.6667, 0.0696], ["N", 0.8333, 0.1667, 0.0696], ["Ga", 0.0, 0.5, 0.1117], ["Ga", 0.1667, 0.8333, 0.1117], ["Ga", 0.0, 0.0, 0.1117], ["Ga", 0.1667, 0.3333, 0.1117], ["Ga", 0.3333, 0.6667, 0.1117], ["Ga", 0.3333, 0.1667, 0.1117], ["Ga", 0.5, 0.5, 0.1117], ["Ga", 0.6667, 0.8333, 0.1117], ["Ga", 0.5, 0.0, 0.1117], ["Ga", 0.6667, 0.3333, 0.1117], ["Ga", 0.8333, 0.6667, 0.1117], ["Ga", 0.8333, 0.1667, 0.1117], ["N", 0.1667, 0.6667, 0.1255], ["N", 0.3333, 1.0, 0.1255], ["N", 0.1667, 0.1667, 0.1255], ["N", 0.3333, 0.5, 0.1255], ["N", 0.5, 0.8333, 0.1255], ["N", 0.5, 0.3333, 0.1255], ["N", 0.6667, 0.6667, 0.1255], ["N", 0.8333, 1.0, 0.1255], ["N", 0.6667, 0.1667, 0.1255], ["N", 0.8333, 0.5, 0.1255], ["N", 0.0, 0.8333, 0.1255], ["N", 1.0, 0.3333, 0.1255], ["Ga", 0.1667, 0.6667, 0.1676], ["Ga", 0.3333, 1.0, 0.1676], ["Ga", 0.1667, 0.1667, 0.1676], ["Ga", 0.3333, 0.5, 0.1676], ["Ga", 0.5, 0.8333, 0.1676], ["Ga", 0.5, 0.3333, 0.1676], ["Ga", 0.6667, 0.6667, 0.1676], ["Ga", 0.8333, 1.0, 0.1676], ["Ga", 0.6667, 0.1667, 0.1676], ["Ga", 0.8333, 0.5, 0.1676], ["Ga", 0.0, 0.8333, 0.1676], ["Ga", 1.0, 0.3333, 0.1676], ["N", 0.0, 0.5, 0.1813], ["N", 0.1667, 0.8333, 0.1813], ["N", 0.0, 0.0, 0.1813], ["N", 0.1667, 0.3333, 0.1813], ["N", 0.3333, 0.6667, 0.1813], ["N", 0.3333, 0.1667, 0.1813], ["N", 0.5, 0.5, 0.1813], ["N", 0.6667, 0.8333, 0.1813], ["N", 0.5, 0.0, 0.1813], ["N", 0.6667, 0.3333, 0.1813], ["N", 0.8333, 0.6667, 0.1813], ["N", 0.8333, 0.1667, 0.1813], ["Ga", 0.0, 0.5, 0.2234], ["Ga", 0.1667, 0.8333, 0.2234], ["Ga", 0.0, 0.0, 0.2234], ["Ga", 0.1667, 0.3333, 0.2234], ["Ga", 0.3333, 0.6667, 0.2234], ["Ga", 0.3333, 0.1667, 0.2234], ["Ga", 0.5, 0.5, 0.2234], ["Ga", 0.6667, 0.8333, 0.2234], ["Ga", 0.5, 0.0, 0.2234], ["Ga", 0.6667, 0.3333, 0.2234], ["Ga", 0.8333, 0.6667, 0.2234], ["Ga", 0.8333, 0.1667, 0.2234], ["N", 0.1667, 0.6667, 0.2372], ["N", 0.3333, 1.0, 0.2372], ["N", 0.1667, 0.1667, 0.2372], ["N", 0.3333, 0.5, 0.2372], ["N", 0.5, 0.8333, 0.2372], ["N", 0.5, 0.3333, 0.2372], ["N", 0.6667, 0.6667, 0.2372], ["N", 0.8333, 1.0, 0.2372], ["N", 0.6667, 0.1667, 0.2372], ["N", 0.8333, 0.5, 0.2372], ["N", 0.0, 0.8333, 0.2372], ["N", 1.0, 0.3333, 0.2372], ["H", 0.3333, 1.0, 0.2591], ["H", 0.1667, 0.1667, 0.2591], ["H", 0.3333, 0.5, 0.2591], ["H", 0.5, 0.8333, 0.2591], ["H", 0.6667, 0.6667, 0.2591], ["H", 0.6667, 0.1667, 0.2591], ["H", 0.8333, 0.5, 0.2591], ["H", 0.0, 0.8333, 0.2591], ["H", 1.0, 0.3333, 0.2591], ["Al", 0.8796, 0.2535, 0.76], ["Y", 0.6668, 0.8095, 0.7984], ["O", 0.4997, 0.2967, 0.8586], ["O", 0.8474, 0.3848, 0.6912], ["Al", 0.0391, 0.0089, 0.8944], ["Al", 0.4299, 0.646, 0.7227], ["O", 0.3726, 0.2818, 0.7449], ["O", 0.977, 0.9862, 0.9603], ["O", 0.6511, 0.8572, 0.6431], ["O", 0.3506, 0.7058, 0.6442], ["Y", 0.469, 0.8161, 0.9408], ["O", 0.5124, 0.714, 0.6895], ["O", 0.8384, 0.7092, 0.9633], ["O", 0.6182, 0.146, 0.8321], ["O", 0.9802, 0.182, 0.7476], ["O", 0.4083, 0.3307, 0.9089], ["Y", 0.2993, 0.9472, 0.671], ["O", 0.3141, 0.9297, 0.8173], ["O", 0.3054, 0.6392, 0.9615], ["Y", 0.754, 0.6854, 0.7364], ["O", 0.2013, 0.0372, 0.7023], ["O", 0.296, 0.2336, 0.8123], ["O", 0.8329, 0.1974, 0.6468], ["O", 0.6822, 0.4427, 0.7401], ["Al", 0.6258, 0.313, 0.8342], ["Y", 0.2941, 0.5079, 0.6667], ["O", 0.8234, 0.6463, 0.6411], ["Y", 0.4919, 0.3551, 0.6603], ["Y", 0.3169, 0.6625, 0.87], ["Y", 0.1921, 0.3331, 0.7306], ["Al", 0.8083, 0.2353, 0.83], ["O", 0.815, 0.3932, 0.8421], ["O", 0.9471, 0.3576, 0.9019], ["Al", 0.9342, 0.2031, 0.8894], ["O", 0.8881, 0.1567, 0.8518], ["Al", 0.9799, 0.8406, 0.9411], ["O", 0.7291, 0.6608, 0.7828], ["Al", 0.0584, 0.8628, 0.7212], ["O", 0.6846, 0.3708, 0.9612], ["O", 0.495, 0.8588, 0.8491], ["O", 0.0669, 0.9774, 0.7504], ["O", 0.1378, 0.8075, 0.643], ["O", 0.4997, 0.7375, 0.9011], ["Y", 0.2779, 0.2751, 0.8614], ["Y", 0.6468, 0.1629, 0.674], ["O", 0.8701, 0.9025, 0.9114], ["O", 0.0777, 0.1863, 0.8986], ["O", 0.8497, 0.1501, 0.9607], ["O", 0.4043, 0.7394, 0.7503], ["Al", 0.4904, 0.9697, 0.8225], ["O", 0.9597, 0.6928, 0.9151], ["O", 0.0322, 0.7738, 0.8058], ["O", 0.9756, 0.9868, 0.6426], ["O", 0.3546, 0.0137, 0.7504], ["O", 0.205, 0.3269, 0.6389], ["Al", 0.9542, 0.3407, 0.6679], ["Al", 0.7836, 0.373, 0.7274], ["O", 0.4979, 0.947, 0.6941], ["Al", 0.5041, 0.8391, 0.6631], ["O", 0.1307, 0.9474, 0.9136], ["O", 0.7205, 0.4381, 0.8995], ["O", 0.499, 0.4789, 0.9602], ["Al", 0.3496, 0.1316, 0.7263], ["Al", 0.418, 0.0677, 0.9384], ["Y", 0.4481, 0.4184, 0.7874], ["O", 0.9029, 0.7949, 0.6982], ["O", 0.7739, 0.8768, 0.8402], ["Al", 0.1696, 0.7526, 0.8177], ["O", 0.5115, 0.5583, 0.7381], ["Y", 0.1261, 0.1447, 0.6674], ["O", 0.2489, 0.549, 0.7123], ["Al", 0.9354, 0.0279, 0.835], ["Al", 0.9375, 0.0169, 0.7614], ["O", 0.6407, 0.3035, 0.6427], ["Al", 0.5442, 0.3065, 0.8946], ["Y", 0.9507, 0.5453, 0.8817], ["O", 0.4942, 0.9908, 0.6432], ["O", 0.2677, 0.4547, 0.8644], ["Y", 0.1375, 0.4645, 0.9353], ["O", 0.1457, 0.7745, 0.7032], ["O", 0.5258, 0.0325, 0.9617], ["O", 0.7797, 0.0762, 0.9085], ["O", 0.5459, 0.1725, 0.9133], ["O", 0.3132, 0.1385, 0.6449], ["O", 0.1225, 0.8178, 0.9595], ["O", 0.4955, 0.2215, 0.701], ["Al", 0.158, 0.7928, 0.9216], ["O", 0.0709, 0.0366, 0.8561], ["O", 0.354, 0.1665, 0.9588], ["Y", 0.9733, 0.6451, 0.6697], ["O", 0.3496, 0.3647, 0.6938], ["O", 0.9669, 0.6958, 0.7453], ["O", 0.2014, 0.6638, 0.7891], ["O", 0.9381, 0.4332, 0.7499], ["O", 0.764, 0.8898, 0.7533], ["O", 0.7239, 0.1931, 0.7372], ["Y", 0.852, 0.5713, 0.7897], ["Y", 0.1823, 0.0142, 0.7953], ["O", 0.1305, 0.6588, 0.8496], ["O", 0.2113, 0.3324, 0.9586], ["Y", 0.6691, 0.8946, 0.8778], ["O", 0.9724, 0.0266, 0.7988], ["O", 0.8579, 0.2367, 0.7958], ["O", 0.6757, 0.8621, 0.9587], ["O", 0.6369, 0.5256, 0.6919], ["O", 0.2546, 0.4547, 0.7681], ["O", 0.563, 0.9415, 0.7911], ["Y", 0.7007, 0.5464, 0.9368], ["Al", 0.5176, 0.4116, 0.72], ["O", 0.6289, 0.4011, 0.8036], ["Y", 0.7095, 0.7197, 0.6663], ["Y", 0.1378, 0.64, 0.7415], ["Al", 0.835, 0.9976, 0.942], ["O", 0.4624, 0.623, 0.8037], ["O", 0.3419, 0.9022, 0.922], ["Y", 0.529, 0.9783, 0.7469], ["Y", 0.7622, 0.2594, 0.9355], ["Al", 0.3573, 0.3225, 0.9451], ["O", 0.0669, 0.3018, 0.687], ["Al", 0.3337, 0.6227, 0.7824], ["O", 0.5025, 0.54, 0.6415], ["O", 0.9732, 0.449, 0.9601], ["O", 0.0298, 0.4941, 0.646], ["O", 0.1687, 0.6416, 0.907]]}, "definitions": "The barrier for holes is the channel's valence edge less the insulator's, and that for electrons is the insulator's conduction edge less the channel's. By our own rule, the glass's valence edge passes over one filled level for every 20 anions, which in oxides usually puts it 0.2 to 0.7 eV under the highest, and with nitrogen can put it further. Its conduction edge passes over up to as many empty levels that are spread over fewer than ten atoms.", "run_times": ["r²SCAN and HSE06 on the channel's crystal (4 atoms): 11 s on 16 vCPUs (Intel Xeon).", "melt, quench and vibrations of the glass with PET-MAD, 6 runs (110 atoms): 1,494 to 2,301 s each on 4 vCPUs (AMD EPYC).", "r²SCAN relaxation of the glass in the DFT code, 6 runs (110 atoms): 90 to 662 s each on 16 vCPUs (AMD EPYC, Intel Xeon).", "levels of the glass in the DFT code, once with HSE06 and twice with dielectric-dependent PBE0, 6 runs (110 atoms): 173 to 328 s each on 16 vCPUs (AMD EPYC, Intel Xeon).", "melt and quench of the insulator on the channel with PET-MAD, 10 runs (292 atoms): 1,172 to 1,667 s each on 16 vCPUs (AMD EPYC).", "r²SCAN relaxation of the stack in the DFT code, 10 runs (382 atoms): 294 to 657 s each on 16 vCPUs (AMD EPYC, Intel Xeon)."]}